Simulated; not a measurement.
{"defect": "Ga in place of Si", "place": "2.3 Å into the amorphous SiO₂ from interface 1, the metal face, (0001), of Al₀.₂₅Ga₀.₇₅N under SiO₂", "stack": "SiO₂ on the polar faces of Al₀.₂₅Ga₀.₇₅N", "series": ["Ga on the Si site of amorphous SiO₂ in a stack of SiO₂ on the polar faces of Al₀.₂₅Ga₀.₇₅N, by its depth at interface 1, the metal face, (0001), of Al₀.₂₅Ga₀.₇₅N under SiO₂"], "model": "The clean cell has 266 atoms and is 11.5 × 11.5 Å in the plane. It repeats 12 Å of Al₀.₂₅Ga₀.₇₅N and 13 Å of amorphous SiO₂, with no vacuum. In the plane the Al₀.₂₅Ga₀.₇₅N has r²SCAN's lattice constant of GaN (a = 3.184 Å). About a quarter of each plane's cations are Al, at random, but its band edges are an ordered alloy's. The film is one small, fully bonded network of about 2.3 g/cm³, which stands in for the glass. Interface 1 has nine Ga–O and three Al–O bonds to the film. Interface 2 has seven N–Si and four N–Ga bonds to the film, with four Ga atoms in the film beside it. Both faces' bonding was chosen by counting electrons, to fill every bond and to offset the crystal's polarisation. The cell has one threefold Al atom and three threefold O atoms. The cell began with the bonds of a model of SiO₂ on the polar faces of GaN. That is one of 48 networks that were annealed by switching bonds under a model of springs, with six H atoms on chosen sorts of site. The learned potential PET-MAD relaxed the lowest, and r²SCAN chose among eight for a low energy, a clean gap, a small field in the channel and a usual density. The cell was aged until 47 anneals and pushes with PET-MAD proposed nothing that r²SCAN put 0.01 eV lower. r²SCAN then relaxed its atoms and its period. A real interface has many local structures, and this is only one.", "method": "Plane-wave PAW DFT in our DFT code, with waves that fade out about a cutoff of 510 eV and end at 561, the one k-point (¼, ¼, ¼) and 0.01 eV of Gaussian smearing. The meta-GGA r²SCAN and the screened hybrid HSE06 each relaxed all the atoms, at a fixed lattice. The learned potential PET-MAD, which knows no charge, relaxed 46 starts near this site and proposed 13 forms. Rough neutral single points, and then the relaxed states' orbitals, suggested which charges could be stable with the Fermi level between about -1.0 and 5.3 eV on HSE06's scale below. No charge past ±4 was tried, nor past ±2 in a cell that differs from the clean one only by an O atom or an added H. r²SCAN relaxed the likeliest forms, and some that were built by rule, with the charge +1, 0 or −1. In each charge that it held, it also relaxed any new form among the lowest two that another learned potential found from those forms and 32 or more distortions. That search had two rounds, whose starts and forms are counted together, repeats included. The second had more and other distortions, and handed up to twice as many forms to r²SCAN. HSE06 relaxed the lowest of them and further starts, with the charge +1, 0 or −1. Each charge's lowest state was then solved again, in every functional, with a free spin and a search for lower electronic states. A charge counts only if it stays at the defect. Its periodic images are removed by this study's own solution of Komsa and Pasquarello's model, with a Gaussian charge and a fitted dipole between layers of calculated permittivity, lined up at the far atoms. As a check, HSE06 relaxed each state again in a cell of twice the area, without that search. A layer's band edges are calculated apart, in the same functional on a k-mesh, and lined up by the potential at its inner atoms. They are the bulk material's, and lack a thin layer's confinement, though a monolayer's are those of the lone sheet. A crystal's have r²SCAN's shift from spin–orbit coupling, which nothing else has, and a glass's lie in the tails of its bands. No energy has vibrations or temperature.", "known_errors": "Against 10 measured levels of dangling bonds at Si and SiC under SiO₂, HSE06 was 0.58 eV off on average (28% of the gap). That failed our check, as it did no better between like cases than predicting no change. On Si its +1/0 levels were on average 0.31 eV too low (28%), and its 0/−1 levels 0.13 eV too high (12%). On SiC those of a C adatom over a second-layer C, which may not be the measured centre, were 2.01 eV too high (62%). On the hollow site, which was tried afterwards, its +1/0 level was 0.43 eV too low (13%), and its 0/−1 level 0.92 eV too high (28%). Against 46 measured levels of main-group defects in bulk crystals, placed in the middle of such stacks' channels, HSE06 gave a value for 43, and was 0.13 eV off on average (7% of the gap). That missed our marks, but beat predicting no change between like cases. Against 24 measured levels of transition metals placed likewise, HSE06 was 0.18 eV off on average (13% of the gap). That passed our check. Against 9 measured levels in insulators, which are less surely assigned, HSE06 gave a value for 7, and was 0.54 eV off on average (8% of the insulator's calculated gap), mostly too low. That missed our marks, but beat predicting no change between like cases. Against 36 measured valence offsets at insulators, HSE06 was 0.73 eV off on average (36% of their size), mostly too low. That missed our marks, but beat predicting no change between like cases. HSE06's isotropic hyperfine couplings were a median of 22% from 9 measured ones. That missed our marks, but beat predicting no change between like cases. This stack's HSE06 barrier for holes from Al₀.₂₅Ga₀.₇₅N into amorphous SiO₂, at its (0001) face, is 2.27 eV (70%) under one laboratory's measurement. A 4×4 k-mesh moved r²SCAN's formation energies of seven defects by up to 0.03 eV (about 1%) in a stack on Si that is 12 Å wide, and a Si vacancy's by 0.18 eV (about 5%) in one of 11 Å. The search for forms had one round unless the method says two, and it can miss a lower one, above all in a glass. After one round, a harder search put some charge over 0.1 eV lower in r²SCAN in 18 of 70 random defects, by 0.55 eV on average (19% of those formation energies) and up to 1.3. After two, a third round did so in 8 of 50 others, by 0.47 eV on average (23% of those formation energies) and up to 1.0. A state with fewer than two unpaired electrons had our DFT code's light search for lower electronic states, and its standard one lowered none of 180 such states. In 139 defects, VASP's r²SCAN levels on the same structures differed by 0.02 eV on average (0.8% of the first layer's HSE06 gap).", "notes": ["In HSE06 these atoms have left their sites in the clean stack, by up to 2.6 Å: in charge 0, N126 and O154. The energies and levels of such a charge include that rearrangement.", "In HSE06's charge +1 the stack's own anions have bonded to each other (N126–O154), which takes two holes. A level that makes such a bond may be the stack's own, and the search reaches it beside only some defects.", "In a cell of twice the area, charge +1 relaxed to other bonds, which is part of its change there.", "The defect may have further levels in its own layer's wider gap, since a charge whose orbital lies in the bands of Al₀.₂₅Ga₀.₇₅N can't be kept on it here."], "conventions": "Edges, levels and orbitals count from each functional's own valence edge of Al₀.₂₅Ga₀.₇₅N, where that layer comes nearest to the defect. A formation energy has the Fermi level there, and exchanges atoms with α-Ga and Si. A solid element has its r²SCAN structure, a dense k-mesh, and no spin unless it's Cr, Mn, Fe, Co or Ni. A hybrid's energy for a metal is a doubtful zero, as the program often warned there of an unstable state, and its search lowered Co and Ni by 0.1 to 0.3 eV an atom. Atoms keep their numbers in the clean stack. The near atoms' places count from the defect's centre, with z across the layers. Each is at its periodic image nearest that, so a bond may cross the cell's edge. An IAO charge is an atom's charge in our DFT code's intrinsic atomic orbitals. A distortion includes any shift of whole layers against each other, which so small a cell can exaggerate.", "the_site_in_the_clean_stack_in_HSE06": {"atoms": [{"atom": "Si178", "bonds_angstrom": ["O 1.601", "O 1.602", "O 1.618", "O 1.672"], "bond_angles_degrees": [100.1, 106.1, 107.1, 109.7, 114.5, 118.8], "iao_charge": 1.82}]}, "band_edges_eV": {"HSE06": {"Al₀.₂₅Ga₀.₇₅N": {"valence": 0.0, "conduction": 3.72}, "amorphous SiO₂": {"valence": -1.0, "conduction": 6.47}}, "HISS": {"Al₀.₂₅Ga₀.₇₅N": {"valence": 0.0, "conduction": 4.6}, "amorphous SiO₂": {"valence": -1.26, "conduction": 7.28}}, "TASK": {"Al₀.₂₅Ga₀.₇₅N": {"valence": 0.0, "conduction": 3.68}, "amorphous SiO₂": {"valence": -0.9, "conduction": 7.59}}, "r²SCAN": {"Al₀.₂₅Ga₀.₇₅N": {"valence": 0.0, "conduction": 2.9}, "amorphous SiO₂": {"valence": -0.74, "conduction": 5.62}}, "G₀W₀ from HSE06, in the bulk crystal, on HSE06's scale, with no like correction to the defect's levels": {"known_error": "G₀W₀'s edges aren't shown to be better than the hybrids'. It has no vertex terms or vibrations, its gap of Si is 1.41 eV, or 26% over the 1.12 measured at room temperature, and a start from r²SCAN made seven crystals' gaps 6 to 15% narrower.", "Al₀.₂₅Ga₀.₇₅N": {"valence": -0.83, "conduction": 3.65}}}, "lowest held charges as the Fermi level rises through the gap of Al₀.₂₅Ga₀.₇₅N": {"HSE06": ["+1", "−1"], "HISS": ["+1", "−1"], "TASK": ["−1"], "r²SCAN": ["−1"]}, "charge_transition_levels": [{"charges": "+1/0", "eV": {"HSE06": 0.65, "HISS": 0.91, "TASK": -0.3, "r²SCAN": -0.11}, "against Al₀.₂₅Ga₀.₇₅N": {"in the gap": ["HSE06", "HISS"], "under the valence edge": ["TASK", "r²SCAN"]}, "in_HSE06": {"both_charges_can_be_the_lowest": false, "mass_weighted_distortion_angstrom_root_u": 16.8, "note": "The two charges differ in their bonds, so the distortion and any relaxation energy include that rebonding, which may have a barrier.", "from the edges of Al₀.₂₅Ga₀.₇₅N, eV": {"over_valence": 0.65, "under_conduction": 3.07}, "from the edges of amorphous SiO₂, eV": {"over_valence": 1.66, "under_conduction": 5.82}, "eV in a cell of twice the area": 0.7}}, {"charges": "+1/−1", "eV": {"HSE06": 0.45, "HISS": 0.82, "TASK": -0.3, "r²SCAN": -0.16}, "against Al₀.₂₅Ga₀.₇₅N": {"in the gap": ["HSE06", "HISS"], "under the valence edge": ["TASK", "r²SCAN"]}, "in_HSE06": {"both_charges_can_be_the_lowest": true, "mass_weighted_distortion_angstrom_root_u": 13.7, "that without the shift of the whole Al₀.₂₅Ga₀.₇₅N against the rest": 11.9, "note": "The two charges differ in their bonds, so the distortion and any relaxation energy include that rebonding, which may have a barrier.", "from the edges of Al₀.₂₅Ga₀.₇₅N, eV": {"over_valence": 0.45, "under_conduction": 3.27}, "from the edges of amorphous SiO₂, eV": {"over_valence": 1.45, "under_conduction": 6.02}, "eV in a cell of twice the area": 0.46}}, {"charges": "0/−1", "eV": {"HSE06": 0.25, "HISS": 0.74, "TASK": -0.31, "r²SCAN": -0.21}, "against Al₀.₂₅Ga₀.₇₅N": {"in the gap": ["HSE06", "HISS"], "under the valence edge": ["TASK", "r²SCAN"]}, "in_HSE06": {"both_charges_can_be_the_lowest": false, "mass_weighted_distortion_angstrom_root_u": 18.5, "note": "The two charges differ in their bonds, so the distortion and any relaxation energy include that rebonding, which may have a barrier.", "from the edges of Al₀.₂₅Ga₀.₇₅N, eV": {"over_valence": 0.25, "under_conduction": 3.47}, "from the edges of amorphous SiO₂, eV": {"over_valence": 1.25, "under_conduction": 6.22}, "at the fixed atoms of charge 0": {"vertical_level_eV": 2.87, "relaxation_energy_eV": 2.63}, "eV in a cell of twice the area": 0.22}}], "U = E(q+1) + E(q−1) − 2E(q), in eV, by q": {"0": {"HSE06": -0.4, "HISS": -0.17, "TASK": -0.01, "r²SCAN": -0.1}}, "charge_states": [{"charge": "+1", "formation_energy_eV": {"HSE06": 4.92, "HISS": 4.78, "r²SCAN": 5.53}, "in_HSE06": {"net_spin_moment_mu_B": 0, "atoms": [{"atom": "Ga267", "bonds_angstrom": {"O223": 1.749, "O263": 1.787, "O219": 1.85, "O154": 2.033}, "bond_angles_degrees": [80.6, 85.2, 116.2, 116.6, 118.4, 132.6], "iao_charge": 1.24}, {"atom": "Ga111", "bonds_angstrom": {"N96": 1.886, "N99": 1.891, "N97": 1.91}, "bond_angles_degrees": [113.5, 116.0, 116.2], "iao_charge": 0.87, "iao_charge_in_the_clean_stack": 0.84}, {"atom": "N126", "bonds_angstrom": {"O154": 1.468, "Ga142": 1.865, "Al141": 1.89}, "bond_angles_degrees": [100.8, 113.7, 133.1], "iao_charge": -0.56, "iao_charge_in_the_clean_stack": -1.0}, {"atom": "Al144", "bonds_angstrom": {"O154": 1.815, "N132": 1.888, "O261": 1.894, "N131": 1.931}, "bond_angles_degrees": [86.5, 102.7, 111.4, 111.8, 113.7, 125.8], "iao_charge": 1.26, "iao_charge_in_the_clean_stack": 1.19}, {"atom": "Ga142", "bonds_angstrom": {"N126": 1.865, "N135": 1.866, "N121": 1.888}, "bond_angles_degrees": [113.8, 121.6, 122.0], "iao_charge": 0.97, "iao_charge_in_the_clean_stack": 0.99}, {"atom": "O154", "bonds_angstrom": {"N126": 1.468, "Al144": 1.815, "Ga267": 2.033}, "bond_angles_degrees": [114.0, 116.6, 117.3], "iao_charge": -0.52, "iao_charge_in_the_clean_stack": -0.86}], "new_bonds_angstrom": {"N126–O154": 1.47, "Al141–O219": 2.21, "Al144–O261": 1.89, "O154–Ga267": 2.03, "O219–Ga267": 1.85, "O223–Ga267": 1.75, "O263–Ga267": 1.79}, "broken_bonds_angstrom": {"Ga111–N126": 2.86, "N126–Al144": 2.76, "Ga142–O154": 2.58}, "largest_move_of_a_host_atom_angstrom": {"within 5 Å": 1.01, "beyond": 0.35}, "included_correction_for_periodic_images_eV": 0.1, "near_atoms_angstrom": {"Ga267": [0.23, -0.15, 0.05], "O223": [-0.96, 0.25, 1.26], "O263": [1.84, 0.62, 0.14], "O219": [0.19, -1.88, -0.61], "O154": [0.45, 0.41, -1.9], "N126": [-0.44, -0.22, -2.88], "Si203": [-1.87, 0.2, 2.59], "Si197": [1.26, -2.96, 0.17], "Si181": [2.62, 1.64, 1.14], "Al144": [2.15, 0.64, -2.49], "Al141": [-0.65, -2.08, -2.64], "O250": [2.0, -2.49, 1.6], "O264": [2.1, 1.37, 2.63], "Ga142": [-1.65, 1.17, -3.18], "H155": [-3.52, -1.04, -1.3], "O235": [-3.38, 0.52, 2.06], "O259": [0.21, -4.12, 0.53], "O261": [3.5, 1.64, -1.61], "N131": [2.88, -0.9, -3.39], "N132": [1.99, 2.12, -3.66], "N121": [-1.08, 2.93, -3.57], "N135": [-3.37, 0.6, -3.6], "Ga111": [-0.19, -0.21, -5.73], "N97": [-1.52, 1.12, -6.07], "N99": [1.59, 0.25, -6.17], "N96": [-0.65, -1.98, -6.21]}}, "change of HSE06's formation energy in a cell of twice the area, eV": -0.01}, {"charge": "0", "formation_energy_eV": {"HSE06": 5.57, "HISS": 5.69, "r²SCAN": 5.41}, "in_HSE06": {"net_spin_moment_mu_B": 1, "atoms": [{"atom": "Ga267", "bonds_angstrom": {"O223": 1.754, "O219": 1.801, "O263": 1.829, "N126": 1.991}, "bond_angles_degrees": [91.2, 102.7, 110.4, 113.3, 117.4, 120.0], "iao_charge": 1.15}, {"atom": "N126", "bonds_angstrom": {"Ga142": 1.927, "Ga267": 1.991, "Al141": 2.069}, "bond_angles_degrees": [112.9, 117.9, 125.0], "iao_charge": -0.61, "iao_charge_in_the_clean_stack": -1.0}, {"atom": "Ga111", "bonds_angstrom": {"N96": 1.908, "N97": 1.92, "O154": 1.93, "N99": 1.935}, "bond_angles_degrees": [97.6, 105.3, 110.9, 112.8, 114.3, 114.3], "iao_charge": 0.9, "iao_charge_in_the_clean_stack": 0.84}, {"atom": "Al144", "bonds_angstrom": {"O154": 1.756, "N131": 1.818, "N132": 1.825}, "bond_angles_degrees": [107.9, 117.4, 123.8], "iao_charge": 1.26, "iao_charge_in_the_clean_stack": 1.19}, {"atom": "Ga142", "bonds_angstrom": {"N126": 1.927, "N135": 1.929, "N121": 1.972, "O153": 2.109}, "bond_angles_degrees": [82.1, 99.5, 106.1, 111.1, 123.5, 129.9], "iao_charge": 0.97, "iao_charge_in_the_clean_stack": 0.99}, {"atom": "O154", "bonds_angstrom": {"Al144": 1.756, "Al141": 1.852, "Ga111": 1.93}, "bond_angles_degrees": [112.6, 117.1, 122.0], "iao_charge": -0.83, "iao_charge_in_the_clean_stack": -0.86}, {"atom": "Ga150", "bonds_angstrom": {"N134": 1.866, "N135": 1.875, "N129": 1.883}, "bond_angles_degrees": [115.0, 116.3, 119.3], "iao_charge": 0.94, "iao_charge_in_the_clean_stack": 0.94}, {"atom": "O243", "bonds_angstrom": {"Si185": 1.632, "Si204": 1.681}, "bond_angles_degrees": [142.1], "iao_charge": -0.89, "iao_charge_in_the_clean_stack": -0.83}], "new_bonds_angstrom": {"Ga111–O154": 1.93, "N126–Ga267": 1.99, "Al141–O154": 1.85, "Ga142–O153": 2.11, "O219–Ga267": 1.8, "O223–Ga267": 1.75, "O263–Ga267": 1.83}, "broken_bonds_angstrom": {"Ga111–N126": 4.14, "N126–Al144": 3.2, "Ga142–O154": 2.88, "Ga150–O243": 2.99}, "largest_move_of_a_host_atom_angstrom": {"within 5 Å": 2.56, "beyond": 0.49}, "hirshfeld_spins": {"N126": 0.79}, "hyperfine_couplings_MHz": [{"atom": "Ga142", "isotope": "Ga-69", "isotropic": -161.7, "principal_values": [-168.7, -162.6, -153.7]}, {"atom": "N126", "isotope": "N-14", "isotropic": 33.7, "principal_values": [-6.9, -6.2, 114.3]}, {"atom": "Ga267", "isotope": "Ga-69", "isotropic": -98.2, "principal_values": [-104.0, -97.8, -92.9]}, {"atom": "Ga149", "isotope": "Ga-69", "isotropic": 59.7, "principal_values": [54.0, 54.9, 70.2]}], "localised_orbitals": [{"eV": 2.57, "spin": "down", "filling": 0.0, "share_on_the_near_atoms": 0.9, "largest_shares": {"N126": 0.65}}], "included_correction_for_periodic_images_eV": -0.01, "near_atoms_angstrom": {"Ga267": [0.0, 0.0, 0.0], "O223": [-0.87, 0.14, 1.52], "O219": [0.87, -1.52, -0.4], "O263": [1.32, 1.26, -0.1], "N126": [-1.08, -0.14, -1.66], "Si181": [2.34, 1.78, 1.06], "Si197": [1.59, -2.8, 0.26], "Si203": [-1.88, 0.19, 2.71], "O264": [1.81, 1.42, 2.56], "Ga142": [-1.91, 1.35, -2.57], "Al141": [-0.74, -1.75, -2.91], "Al144": [1.63, 0.3, -3.3], "O154": [0.07, -0.34, -3.8], "O250": [2.38, -2.54, 1.7], "O259": [0.38, -3.85, 0.6], "O235": [-3.36, 0.48, 2.08], "H155": [-3.66, -1.03, -1.31], "O153": [-2.94, 2.9, -1.57], "N132": [1.94, 2.08, -3.6], "N121": [-1.09, 2.88, -3.5], "N131": [2.87, -1.0, -3.55], "Si204": [4.73, 1.31, -0.46], "N135": [-3.37, 0.61, -3.6], "Si185": [-4.29, 3.26, -0.59], "O243": [-5.17, 1.89, -0.41], "Ga111": [-0.2, -0.22, -5.71], "Ga150": [-4.73, 1.89, -3.37], "N134": [5.01, 1.31, -3.72], "N99": [1.61, 0.26, -6.19], "N97": [-1.52, 1.11, -6.13], "N96": [-0.67, -1.99, -6.25], "N129": [-4.24, 3.65, -3.8]}}, "change of HSE06's formation energy in a cell of twice the area, eV": 0.04, "higher_forms_without_the_electronic_search": {"r²SCAN": [{"eV_higher": 0.21, "net_spin_moment_mu_B": 1, "new_bonds_angstrom": {"Al141–O219": 2.18, "Al144–O261": 1.95, "Al144–O263": 2.15, "O154–Ga267": 1.87, "O219–Ga267": 1.9, "O223–Ga267": 1.75, "O263–Ga267": 1.87}, "broken_bonds_angstrom": {"N126–Al144": 3.14}}, {"eV_higher": 2.24, "net_spin_moment_mu_B": 1, "new_bonds_angstrom": {"N126–O154": 1.5, "Al141–O219": 2.02, "Al144–O261": 1.89, "O154–Ga267": 2.11, "O219–Ga267": 1.93, "O223–Ga267": 1.78, "O263–Ga267": 1.88}, "broken_bonds_angstrom": {"N126–Al144": 2.95, "Ga150–O243": 2.55}}]}}, {"charge": "−1", "formation_energy_eV": {"HSE06": 5.82, "HISS": 6.43, "r²SCAN": 5.2}, "in_HSE06": {"net_spin_moment_mu_B": 0, "atoms": [{"atom": "Ga267", "bonds_angstrom": {"O223": 1.775, "O263": 1.792, "O219": 1.812, "O154": 1.902}, "bond_angles_degrees": [93.8, 99.8, 104.4, 112.1, 121.0, 122.1], "iao_charge": 1.21}], "new_bonds_angstrom": {"O154–Ga267": 1.9, "O219–Ga267": 1.81, "O223–Ga267": 1.78, "O263–Ga267": 1.79}, "largest_move_of_a_host_atom_angstrom": {"within 5 Å": 0.43, "beyond": 0.18}, "included_correction_for_periodic_images_eV": 0.15, "near_atoms_angstrom": {"Ga267": [0.31, 0.27, 0.08], "O219": [0.55, -1.48, -0.32], "O223": [-0.87, 0.5, 1.39], "O154": [0.02, 0.97, -1.66], "O263": [1.97, 0.94, 0.21], "Si197": [1.42, -2.71, 0.25], "Al144": [1.29, 0.36, -2.93], "Si203": [-1.81, 0.35, 2.65], "Ga142": [-1.4, 1.07, -3.0], "Si181": [2.79, 1.86, 1.2], "O250": [2.28, -2.44, 1.67], "N126": [-0.26, -0.34, -3.77], "O264": [2.31, 1.53, 2.72], "O259": [0.31, -3.86, 0.59], "H155": [-3.57, -1.15, -1.34], "Al141": [-0.74, -2.05, -3.35], "O235": [-3.34, 0.63, 2.13]}}, "change of HSE06's formation energy in a cell of twice the area, eV": 0.02, "higher_forms_without_the_electronic_search": {"r²SCAN": [{"eV_higher": 0.65, "net_spin_moment_mu_B": 0, "new_bonds_angstrom": {"Ga111–O154": 1.82, "N126–Ga267": 1.95, "Al141–O154": 1.86, "O219–Ga267": 1.77, "O223–Ga267": 1.8, "O263–Ga267": 1.84}, "broken_bonds_angstrom": {"Ga111–N126": 4.11}}, {"eV_higher": 3.82, "net_spin_moment_mu_B": 0, "new_bonds_angstrom": {"N126–O154": 1.48, "Al141–O154": 1.95, "Al141–O219": 2.03, "Ga142–Ga267": 2.57, "Al144–O261": 1.93, "Al144–O263": 2.09, "O219–Ga267": 2.02, "O223–Ga267": 1.81, "O263–Ga267": 2.03}, "broken_bonds_angstrom": {"N126–Al144": 3.0, "Ga142–O154": 2.7, "Ga150–O243": 2.76}}]}}], "to_add_to_HSE06's_formation_energies_eV": {"with Si from amorphous SiO₂ that is in equilibrium with the element O": -8.58}, "agreement_of_the_functionals": {"formation_energies_of_one_sign": "3 of 3"}, "run_times": ["r²SCAN relaxation in our DFT code (266 atoms): 43 s on 16 vCPUs (AMD EPYC).", "search of the defect's forms with the learned potential PET-MAD, 2 runs (266 atoms): 202 to 282 s each on 16 vCPUs (AMD EPYC).", "r²SCAN single point with a search for lower states in our DFT code (266 atoms): 146 s on 16 vCPUs (AMD EPYC).", "r²SCAN rough single points on the proposed forms in our DFT code, 3 runs (266 atoms): 79 to 187 s each on 16 vCPUs (AMD EPYC 9755, Intel Xeon 6975P-C).", "r²SCAN relaxation in our DFT code, 22 runs (266 atoms): 12 to 37 s each on one H100.", "relaxations with a learned potential, and not DFT, 4 runs (266 atoms): 7 to 11 s each on one shared H100.", "r²SCAN single point with a search for lower states in our DFT code, 3 runs (266 atoms): 12 to 19 s each on one H100.", "HSE06 relaxation in our DFT code, 7 runs (266 to 532 atoms): 20 to 108 s each on one H100.", "HSE06 single point with a search for lower states in our DFT code (266 atoms): 35 s on one H200.", "HSE06 single point with a search for lower states in our DFT code, 4 runs (266 atoms): 37 to 47 s each on one H100.", "HISS single point with a search for lower states in our DFT code, 4 runs (266 atoms): 53 to 73 s each on one H100.", "TASK single point with a search for lower states in our DFT code, 3 runs (266 atoms): 13 to 17 s each on one H100.", "TASK single point with a search for lower states in our DFT code (266 atoms): 122 s on 16 vCPUs (AMD EPYC).", "HSE06 relaxation in our DFT code (532 atoms): 41 s on one H200."]}